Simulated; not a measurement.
{"formula": "Fe7C3", "space_group": "Pnma", "property": "relaxed structure and ground state", "method": {"name": "vdW-DF2", "program": "VASP 6.6.1", "in_general": "The crystal is relaxed with density functional theory in VASP, a plane-wave PAW code, using vdW-DF2, a nonlocal van der Waals functional, with spin. DFT starts from a learned potential's guess (PET-MAD or PET-OMat) where that lies near the starting structure, and from the starting structure too where the guess goes far. A few collinear magnetic orders are tried wherever a moment survives, and the relaxation keeps the starting symmetry unless such an order lowers it. All this is at 0 K, for perfectly ordered crystals, without zero-point energy, spin–orbit coupling or a Hubbard U. VASP gives the energies, forces and stresses, and our own optimiser moves the atoms and the cell, with the stress corrected for the finite cutoff.", "caveats": ["This functional's exchange is a GGA's, which makes a magnetic insulator's gap far too narrow, or closes it. In our test rev-vdW-DF2 gave NiCl₂ 1.0 eV, where HSE06 gave 4.2."]}, "notes": ["This functional's exchange is a GGA's, which makes a magnetic insulator's gap far too narrow, or closes it. In our test rev-vdW-DF2 gave NiCl₂ 1.0 eV, where HSE06 gave 4.2."], "values": {"volume_Å3_per_atom": 9.76, "density_g_per_cm3": 7.27, "formation_energy_eV_per_atom": 0.227, "band_gap_eV": 0.0, "magnetic_order": "ferromagnetic", "net_spin_moment_μB_per_formula_unit": 12.41, "largest_atomic_spin_moment_μB": 1.92}, "structure": {"cell": {"a": 4.647, "b": 7.011, "c": 11.978}, "sites": [["Fe", "4c", 0.0945, 0.25, 0.1273], ["Fe", "4c", 0.2822, 0.25, 0.9117], ["Fe", "4c", 0.3082, 0.25, 0.6958], ["Fe", "8d", 0.0704, 0.0627, 0.307], ["Fe", "8d", 0.2461, 0.5692, 0.0131], ["C", "4c", 0.4745, 0.25, 0.064], ["C", "8d", 0.0382, 0.0226, 0.8548]], "relaxed_in": "vdW-DF2", "starting_structure": "a calculated one from the Materials Project", "before_relaxation": {"space_group": "Pnma", "cell": {"a": 4.517, "b": 6.857, "c": 11.762}, "sites": [["Fe", "4c", 0.077, 0.25, 0.1279], ["Fe", "4c", 0.2754, 0.25, 0.9123], ["Fe", "4c", 0.3022, 0.25, 0.6994], ["Fe", "8d", 0.058, 0.0637, 0.309], ["Fe", "8d", 0.2476, 0.5663, 0.0162], ["C", "4c", 0.4674, 0.25, 0.0613], ["C", "8d", 0.0436, 0.0261, 0.8521]]}}, "notes_on_the_results": {"notes": ["Relaxed Fe₇C₃: space group Pnma, 40 atoms in the primitive cell, 9.76 Å³ per atom, 7.27 g/cm³", "Neighbours: Fe1 has 3 C (1 at 1.92 and 2 at 2.02 Å) and 11 Fe at 2.52 to 2.88 Å. Fe2 has 3 C (1 at 2.03 and 2 at 2.07 Å) and 12 Fe at 2.55 to 2.91 Å. Fe3 has 2 C at 2.01 Å (105° apart) and 11 Fe at 2.54 to 2.81 Å. Fe4 has 3 C (1 at 2.00, 1 at 2.08 and 1 at 2.09 Å) and 11 Fe at 2.52 to 2.88 Å. Fe5 has 4 C (3 at 2.04 to 2.22 and 1 at 2.55 Å) and 11 Fe at 2.50 to 2.91 Å. C1 has 8 Fe (6 at 1.92 to 2.08 and 2 at 2.55 Å). C2 has 7 Fe at 2.00 to 2.22 Å.", "Formation energy: 0.227 eV per atom, from ferromagnetic bcc Fe (space group Im-3m) and graphite (space group P6_3/mmc).", "Magnetism: ferromagnetic, with a net moment of 12.41 μB per formula unit (μ₀M = 1.482 T). The moments within atomic spheres, whose radii are about 0.4 of each atom's shortest bond and so grow with it, are Fe1 1.37, Fe2 1.87, Fe3 1.77, Fe4 1.72, Fe5 1.92, C1 −0.11, C2 −0.13 μB.", "This is the lowest state found from 39 collinear starts (three more did not converge). On the structure relaxed from parallel spins, rougher runs with fewer k-points give the states these energies in meV per Fe, by the share of pairs that are opposed: parallel, 0; none of Fe5–Fe5 at 2.50 Å, all of Fe1–Fe4 at 2.52 Å and none of Fe3–Fe5 at 2.54 Å, +44; none of Fe5–Fe5 at 2.50 Å, all of Fe1–Fe4 at 2.52 Å and all of Fe3–Fe5 at 2.54 Å, +54; all of Fe5–Fe5 at 2.50 Å, none of Fe1–Fe4 at 2.52 Å and none of Fe3–Fe5 at 2.54 Å, +56. With each relaxed and with the full k-points, the best other state lies 37 meV per Fe higher. The list leaves out further states, from +64 up.", "Band gap (vdW-DF2): none, so it is a metal. The density of states at the Fermi level, averaged over about 0.1 eV, is 0.73 per eV per atom. Its spin polarisation is 43%, in favour of the minority spin."]}, "run_times": {"this_calculation": ["The learned potential PET-OMat, first guess at the structure, which DFT may not use (40 atoms): 9 s on 4 vCPUs (AMD EPYC).", "VASP, vdW-DF2 single point, 44 runs: from 7.5 min (40 atoms, 12 k-points, spin-polarised, light settings) to 5.0 h (40 atoms, 60 k-points, spin-polarised, light settings) on 32 vCPUs, summing to 70 h.", "The learned potential PET-OMat, finite-difference Hessian to precondition DFT's relaxation, 3 runs (40 atoms): 11 to 18 s each on 4 vCPUs, summing to 41 s.", "VASP, vdW-DF2 relaxation, 2 runs (40 atoms, 60 k-points, spin-polarised): 89 min (5 steps) and 2.2 h (6 steps) on 32 vCPUs.", "VASP, vdW-DF2 single point, unfinished (80 atoms, 40 k-points, spin-polarised, light settings): 10 h on 32 vCPUs (AMD EPYC).", "VASP, vdW-DF2 single point, with its SCF unconverged, 4 runs (40 atoms, 60 k-points, spin-polarised, light settings): 3.4 to 4.2 h each on 32 vCPUs, summing to 15 h.", "VASP, check of an input that wasn't run, unfinished, 2 runs: 2 s each on 32 vCPUs (AMD EPYC).", "VASP, vdW-DF2 relaxation, unfinished (40 atoms, 60 k-points, spin-polarised): 10 h on 32 vCPUs (Intel Xeon).", "VASP, vdW-DF2 single point with band energies (40 atoms, 126 k-points, bands at 84 k-points, spin-polarised): 1.9 h on 32 vCPUs (Intel Xeon).", "Together these used 3542 vCPU-hours."]}}